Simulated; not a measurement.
{"formula": "Sc5BeAl4", "space_group": "P4/mmm", "property": "plasma frequency and Fermi velocity", "method": {"name": "r²SCAN", "program": "The DFT code and BoltzTraP2 26.3.1", "known_error": "In our tests on 28 metals, its plasma frequencies missed the measured ones by 13% in the median and were mostly too high, most of all in the magnets Fe and FeSn, at 1.7 and 2.6 times the measured."}, "notes": ["BoltzTraP2 interpolated the bands from 304 irreducible k-points. The sums over the Fermi surface are at 300 K, without spin–orbit coupling. The plasma frequency is Drude's, unscreened. All electrons are taken to have one mean free path λ, which isn't calculated. Correlations that make electrons heavier are left out."], "structure": {"cell": {"a": 3.227, "c": 17.813}, "sites": [["Sc", "1a", 0, 0, 0], ["Sc", "2g", 0, 0, 0.2083], ["Sc", "2g", 0, 0, 0.4145], ["Be", "1d", 0.5, 0.5, 0.5], ["Al", "2h", 0.5, 0.5, 0.1043], ["Al", "2h", 0.5, 0.5, 0.3122]], "relaxed_in": "r²SCAN", "starting_structure": "a calculated one from the Alexandria database"}, "values": {"plasma_frequency_eV": 3.15, "rms_fermi_velocity_1e5_m_per_s": 4.35, "resistivity_times_mean_free_path_1e-16_ohm_m2": 23.3, "lowest_plasma_frequency_eV": 2.46, "highest_plasma_frequency_eV": 3.44, "resistivity_times_mean_free_path_along_best_axis_1e-16_ohm_m2": 20.7, "resistivity_times_mean_free_path_along_worst_axis_1e-16_ohm_m2": 31.1}, "ground_state": {"method": "r²SCAN", "program": "dft", "energy_above_hull_meV_per_atom": 24, "magnetic_order": "none"}, "notes_on_the_results": {"notes": ["The plasma frequency is 3.44 eV in the ab plane and 2.46 along c, with a root mean square of 3.15. On their own k-mesh, these sums have 0.37 states per eV and atom at the Fermi level.", "The resistivity times λ is 20.7 × 10⁻¹⁶ Ω m² in the ab plane and 31.1 along c, with a harmonic mean of 23.3."]}, "run_times": {"this_property": ["r²SCAN single point with band energies (10 atoms, 288 k-points, bands at 56 k-points): 16 s on 4 vCPUs (Intel Xeon).", "r²SCAN single point with band energies, 4 runs (10 atoms, 288 k-points): from 8 s (bands at 304 k-points) to 19 s (bands at 320 k-points) on 16 vCPUs (Intel Xeon), summing to 50 s.", "BoltzTraP2, band interpolation and Boltzmann transport, 3 runs (10 atoms, 10 bands): from 4 s (56 irreducible k-points) to 4 s (304 irreducible k-points) on 4 vCPUs (AMD EPYC), summing to 12 s.", "Together these used 15 vCPU-minutes."]}}